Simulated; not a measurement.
{"formula": "Ag3MgF7", "space_group": "C2/m", "property": "lattice thermal conductivity", "of": {"temperature_K": 300}, "method": {"name": "harmonic phonons by finite displacements in r²SCAN", "program": "Our DFT code for the forces and phonopy 4.13 for the interpolation, with our own scripts for the force constants and sums", "known_error": "In our tests of r²SCAN, 11 of 136 crystals with a measured structure had an imaginary mode, and in 7 crystals whose lowest mode was at 20i to 73i cm⁻¹, VASP's lay within 9 cm⁻¹ of it."}, "notes": ["Its magnetic state has less symmetry than its space group, as has any distortion that comes with it, which can split modes, and where it makes two kinds of one named point, the softer is listed.", "Wavevectors q are in the reciprocal axes of the conventional cell.", "The remaining notes are on the crystal's structure and ground state.", "r²SCAN can choose the wrong magnetic order, or give one to a crystal that really has none."], "caution": "The crystal's structure or ground state is in some doubt; see the notes after the results.", "structure": {"cell": {"a": 7.498, "b": 7.769, "c": 5.498, "beta": 113.63}, "sites": [["Ag", "2a", 0, 0, 0], ["Ag", "4h", 0, 0.2765, 0.5], ["Mg", "2b", 0, 0.5, 0], ["F", "2c", 0, 0, 0.5], ["F", "4i", 0.3342, 0, 0.2029], ["F", "8j", 0.1381, 0.3042, 0.2402]], "relaxed_in": "r²SCAN", "starting_structure": "a calculated one from the Alexandria database"}, "values": {"conductivity_W_per_m_K": null}, "ground_state": {"method": "r²SCAN", "program": "our DFT code", "energy_above_hull_meV_per_atom": 74, "magnetic_order": "antiferromagnetic"}, "notes_on_the_results": {"notes": ["No conductivity was calculated, since the Boltzmann equation needs every phonon to be real.", "There are imaginary modes at 4 of the 6 wavevectors that were calculated. The lowest calculated mode is 64i cm⁻¹ at q = (1/2, 1/2, 1/2). It has 80% of its kinetic energy on F and 18% on Ag. F moves furthest. So the crystal would distort at 0 K, unless zero-point motion prevents it. Heat can make such a structure stable, which harmonic phonons can't show.", "The remaining notes are on the crystal's structure and ground state.", "The crystal's relaxation began in space group Cm with 11 atoms in the primitive cell, and ended within 0.03 Å of the higher symmetry of space group C2/m.", "Started from a learned potential's guess instead, DFT relaxes the crystal into another form, with space group P-1 and 13.52 Å³ per atom, which is 5 meV per atom lower, and which the energy above the hull doesn't count.", "Without a U, the gap in r²SCAN of a compound with moments on an open d shell can be several times too narrow."]}, "run_times": {"this_property": ["Our DFT code, r²SCAN single point, 162 runs (spin-polarised): from 20 s (11 atoms, 384 k-points) to 2.1 min (22 atoms, 192 k-points) on 16 vCPUs, summing to 2.3 h.", "Our DFT code, PBEsol+U single point, 4 runs (11 atoms, spin-polarised): from 10 s (36 k-points, light settings) to 16 s (60 k-points) on 4 vCPUs (AMD EPYC), summing to 51 s.", "Our DFT code, PBEsol+U single point (11 atoms, 245 k-points, spin-polarised): 23 s on 16 vCPUs (AMD EPYC).", "Our DFT code, PBEsol+U search for the lowest filling of the orbitals, 2 runs (11 atoms, 18 k-points, spin-polarised, light settings): 8 to 9 s each on 4 vCPUs (AMD EPYC).", "Our DFT code, PBEsol+U relaxation (11 atoms, 60 k-points, spin-polarised, 11 steps): 18 s on 16 vCPUs (AMD EPYC).", "Our DFT code, PBEsol+U single point with band energies, 3 runs (11 atoms, 245 k-points, spin-polarised): from 17 s (bands at 70 k-points) to 34 s (bands at 217 k-points) on 16 vCPUs (AMD EPYC), summing to 71 s.", "Our DFT code, PBEsol+U DFPT permittivity and Born charges with their ground state (11 atoms, 144 k-points, further k-points of its own for the field's response, spin-polarised): 52 s on 16 vCPUs (AMD EPYC).", "phonopy, phonon spectrum and thermal properties from given force constants (11 atoms): 3 s on 4 vCPUs (AMD EPYC).", "phonopy, phonon density of states from given force constants (11 atoms): 2 s on 4 vCPUs (AMD EPYC).", "Together these used 38 vCPU-hours."]}}